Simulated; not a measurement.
{"formula": "C11H7ClFN3O", "space_group": "P-1", "property": "effective masses", "method": {"name": "r²SCAN+rVV10 without spin–orbit coupling or phonons, as the bare bands' conductivity masses, averaged over each edge's carriers at 300 K", "program": "The DFT code and BoltzTraP2 26.3.1", "known_error": "We have no test on crystals of molecules or on bands as narrow as its electrons', whose masses depend strongly on the functional, and whose real carriers often hop as small polarons."}, "notes": ["A carrier's mass is the harmonic mean over directions.", "The distance to the next band is the least at one k-point, among the states within 0.1 eV of the edge.", "A density-of-states mass gives the effective density of states at 300 K, and can lie under the conductivity mass where a band isn't parabolic.", "Values are capped at 50 mₑ. A heavier mass is only rough, and the interpolation's noise can make it far too light.", "Coordinates of k are in the reciprocal axes of the conventional cell.", "The remaining notes are on the crystal's structure and ground state.", "In a crystal of molecules, the gap in r²SCAN+rVV10 was typically 35 to 45% narrower than by G₀W₀ in our tests."], "caution": "Some of these results are doubtful; see the notes after them.", "values": {"electron_mass_mₑ": 9.7, "electron_masses_by_direction_mₑ": {"at 6° from b": 4.7, "at 6° from the normal to the bc plane": 13, "at 7° from the normal to the ab plane": "over 50"}, "electron_density_of_states_mass_mₑ": 6.9, "effective_density_of_conduction_states_at_300_K_per_cm3": 4.5e+20, "conduction_bottom_at": "zone-boundary point k = (0.5, −0.5, 0.5)", "distance_to_the_next_conduction_band_eV": 0.06, "hole_mass_mₑ": 2.8, "hole_masses_by_direction_mₑ": {"along a": 0.95, "at 13° from [111]": "over 50", "at 18° from [01−1]": "over 50"}, "hole_density_of_states_mass_mₑ": 6.7, "effective_density_of_valence_states_at_300_K_per_cm3": 4.3e+20, "valence_top_at": "zone-boundary point k = (0, 0.5, 0)", "distance_to_the_next_valence_band_eV": 0.14}, "structure": {"cell": {"a": 5.526, "b": 8.197, "c": 11.658, "alpha": 103.03, "beta": 93.31, "gamma": 105.1}, "sites": [["C", "2i", 0.037, 0.3752, 0.1545], ["C", "2i", 0.0435, 0.0572, 0.352], ["C", "2i", 0.0439, 0.0777, 0.748], ["C", "2i", 0.0574, 0.5074, 0.2558], ["C", "2i", 0.1465, 0.3519, 0.5732], ["C", "2i", 0.1396, 0.8837, 0.5853], ["C", "2i", 0.1488, 0.4908, 0.6804], ["C", "2i", 0.1895, 0.7542, 0.8807], ["C", "2i", 0.3044, 0.1445, 0.776], ["C", "2i", 0.3761, 0.6223, 0.72], ["C", "2i", 0.3985, 0.7554, 0.8206], ["H", "2i", 0.0851, 0.8692, 0.199], ["H", "2i", 0.193, 0.3717, 0.1031], ["H", "2i", 0.2337, 0.6105, 0.2818], ["H", "2i", 0.243, 0.1123, 0.3823], ["H", "2i", 0.2456, 0.7165, 0.4567], ["H", "2i", 0.4282, 0.1405, 0.1481], ["H", "2i", 0.4667, 0.3807, 0.331], ["O", "2i", 0.3432, 0.3262, 0.5402], ["N", "2i", 0.0877, 0.7445, 0.4859], ["N", "2i", 0.3874, 0.957, 0.6172], ["N", "2i", 0.4697, 0.0887, 0.7124], ["Cl", "2i", 0.4306, 0.3133, 0.9011], ["F", "2i", 0.2061, 0.8846, 0.9774]], "relaxed_in": "r²SCAN+rVV10", "starting_structure": "a measured one from the Crystallography Open Database"}, "ground_state": {"method": "r²SCAN+rVV10", "program": "dft", "energy_above_hull_meV_per_atom": 336, "magnetic_order": "none"}, "notes_on_the_results": {"notes": ["Electrons, whose edge lies at the zone-boundary point k = (0.5, −0.5, 0.5): 4.71 mₑ at 6° from b, 13.1 at 6° from the normal to the bc plane and 51 at 7° from the normal to the ab plane, with a harmonic mean of 9.73. Their density-of-states mass, with all bands and valleys, is 6.87 mₑ. At the edge's own wavevector, the next band lies 0.13 eV higher. Among the states within 0.1 eV of the edge, that vertical distance falls to about 0.06 eV.", "Holes, whose edge lies at the zone-boundary point k = (0, 0.5, 0): 0.95 mₑ along a, 510 at 13° from [111] and 2700 at 18° from [01−1], with a harmonic mean of 2.84. Their density-of-states mass, with all bands and valleys, is 6.67 mₑ. At the edge's own wavevector, the next band lies 0.14 eV lower. Among the states within 0.1 eV of the edge, that vertical distance is no smaller.", "HSE06 puts the valence top at zone-boundary point k = (0.5, 0, 0), so the holes' masses may differ from these.", "The remaining notes are on the crystal's structure and ground state.", "Its volume ends 6% smaller than in the measured structure from which it began. The calculation leaves out thermal and zero-point expansion."]}, "run_times": {"this_property": ["r²SCAN+rVV10 single point with band energies, 6 runs (48 atoms, 24 k-points): from 4 s (bands at 1 k-point) to 52 s (bands at 320 k-points) on 16 vCPUs, summing to 3.2 min.", "BoltzTraP2, band interpolation and Boltzmann transport (48 atoms, 7 bands, 579 irreducible k-points): 6 s on 4 vCPUs (AMD EPYC).", "Together these used 52 vCPU-minutes."]}}